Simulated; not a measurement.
{"formula": "TaW3", "space_group": "Immm", "property": "phonon-limited electrical resistivity", "method": {"name": "Harmonic phonons and their coupling to the electrons by linear response in r²SCAN, without spin–orbit coupling, and then the Boltzmann equation, whose result our own script scales to the converged plasma energy", "program": "dft", "known_error": "In our tests it gave 0.35 to 1.6 times the measured resistivities of 37 compounds, and typically 0.85 times."}, "notes": ["Its metals are perfectly ordered here, and a real alloy of them may not be. The resistivity is the ordered model's. Scattering by disorder is left out, and can far outweigh the phonons', so the disordered alloy's may be many times higher.", "The mesh of phonons stands for a supercell 11 Å wide. The electrons' smearing of 0.4 eV, with which the phonons were calculated, can hide a weak charge-density wave. For the sums over the Fermi surface, the phonons and their coupling were interpolated onto a much denser mesh.", "The resistivity that is given without an axis is the inverse of the conductivity's mean over directions, the mean free path is a mean too, and the plasma energy a root mean square.", "Spin–orbit coupling is left out, which may matter with Ta and W.", "In our tests on 20 superconductors, λ in r²SCAN was typically 1.5 times the value inferred from experiment."], "values": {"resistivity_300K_microohm_cm": 4.3, "resistivity_by_axis_300K_microohm_cm": {"a": 4.2, "b": 4.1, "c": 4.5}, "resistivity_rise_300K_percent_per_K": 0.37, "resistivity_77K_microohm_cm": 0.58, "resistivity_of_8nm_wire_along_best_of_three_axes_300K_microohm_cm": 17, "current_weighted_mean_free_path_300K_nm": 28, "drude_lifetime_300K_fs": 27, "electronic_thermal_conductivity_by_wiedemann_franz_300K_W_per_m_K": 170, "plasma_energy_eV": 6.6, "plasma_energy_by_axis_eV": {"a": 6.7, "b": 6.7, "c": 6.3}, "root_mean_square_fermi_speed_1e6_m_per_s": 0.91, "states_of_both_spins_at_fermi_level_per_eV_per_atom": 0.33, "electron_phonon_coupling_lambda": 0.16, "transport_electron_phonon_coupling": 0.17, "phonon_energy_below_which_half_of_the_transport_coupling_lies_meV": 20, "phonon_energy_below_which_half_of_the_resistivity_at_77K_lies_meV": 19}, "structure": {"cell": {"a": 3.196, "b": 4.516, "c": 9.052}, "sites": [["Ta", "2a", 0, 0, 0], ["W", "2c", 0.5, 0.5, 0], ["W", "4j", 0.5, 0, 0.2535]], "relaxed_in": "r²SCAN", "starting_structure": "a calculated one from the Open Quantum Materials Database"}, "ground_state": {"method": "r²SCAN", "program": "dft", "energy_above_hull_meV_per_atom": 5, "magnetic_order": "none"}, "notes_on_the_results": {"notes": ["In μΩ cm, the resistivity is 1207 times the transport coupling, λ_tr, over the square of the plasma energy in eV, times 0.95 for how fully 300 K excites the phonons, and times 0.95 for the rest: the current favours the states that scatter least, and the bands change within kT of the Fermi level. The rise with temperature and the value at 77 K are by Ziman's formula, which at 77 K lay 10 to 80% above the full Boltzmann equation in our tests.", "The wire is a square one along b, the best of three directions at right angles, whose walls scatter every electron diffusely. Wires in other directions may differ: in our two tests on cubic metals, they gave up to 7% more in NiAl, and about twice as much in ReO₃.", "The mean free path isn't scaled to the converged plasma energy, and its convergence with the mesh for the Fermi surface wasn't checked. With an eighth of the points on the mesh for the Fermi surface, the resistivity comes out 2% higher, and changes by up to 3% along single directions, and the wire's differs by 4%. The full mesh's density of states is within 3% of the converged one. The phonons' own mesh wasn't refined. At q = (0, 0.5, 0.5) and q = (0.5, 0, 0.5) in the reciprocal axes of the cell that is given, where a distortion would double the primitive cell, the phonons are merely interpolated, so an instability there could be missed."]}, "run_times": {"this_property": ["r²SCAN single point (4 atoms, 128 k-points): 3 s on 4 vCPUs (AMD EPYC 9R45).", "r²SCAN relaxation, 2 runs (4 atoms): 12 s (512 k-points, 5 steps) and 19 s (3,456 k-points, 4 steps) on 4 vCPUs.", "r²SCAN DFPT electron–phonon coupling with its ground state, Boltzmann resistivity and Eliashberg equations (4 atoms, 432 k-points, 16-point q-mesh, 8,192-point fine k- and q-mesh): 25 min on 16 vCPUs (AMD EPYC).", "Together these used 6.7 vCPU-hours."]}}